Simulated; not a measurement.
{"formula": "Sr2AlGeAs", "space_group": "P2_1/m", "property": "effective masses", "method": {"name": "r²SCAN+rVV10 without spin–orbit coupling or phonons, as the bare bands' conductivity masses, averaged over each edge's carriers at 300 K", "program": "The DFT code and BoltzTraP2 26.3.1"}, "notes": ["A carrier's mass is the harmonic mean over directions.", "The distance to the next band is the least at one k-point, among the states within 0.1 eV of the edge.", "Coordinates of k are in the reciprocal axes of the conventional cell."], "caution": "Some of these results are doubtful; see the notes after them.", "structure": {"cell": {"a": 7.631, "b": 4.271, "c": 9.416, "beta": 107.11}, "sites": [["Sr", "2e", 0.1755, 0.25, 0.4042], ["Sr", "2e", 0.2329, 0.25, 0.9604], ["Al", "2e", 0.5024, 0.25, 0.7288], ["Ge", "2e", 0.6838, 0.25, 0.3039], ["As", "2e", 0.8252, 0.25, 0.8242]], "relaxed_in": "r²SCAN+rVV10", "starting_structure": "a calculated one from the Alexandria database"}, "values": {"electron_mass_mₑ": 0.48, "electron_masses_by_direction_mₑ": {"along b": 0.32, "at 22° from [101]": 0.43, "at 9° from [10−1]": 1.3}, "electron_density_of_states_mass_mₑ": 1.6, "effective_density_of_conduction_states_at_300_K_per_cm3": 5.1e+19, "conduction_bottom_at": "near k = (0.31, 0.46, −0.22)", "distance_to_the_next_conduction_band_eV": 0.0, "hole_mass_mₑ": 0.25, "hole_masses_by_direction_mₑ": {"along b": 0.1, "at 7° from the normal to the ab plane": 0.77, "at 7° from a": 1.6}, "hole_density_of_states_mass_mₑ": 0.46, "effective_density_of_valence_states_at_300_K_per_cm3": 7.9e+18, "valence_top_at": "Γ", "distance_to_the_next_valence_band_eV": 0.48}, "ground_state": {"method": "r²SCAN+rVV10", "program": "dft", "energy_above_hull_meV_per_atom": 81, "magnetic_order": "none"}, "notes_on_the_results": {"notes": ["The gap of these bands, 0.33 eV, is well under HSE06's with spin–orbit coupling, 0.57, so a light band's mass is probably too light.", "The remaining notes are on the crystal's structure and ground state.", "In r²SCAN+rVV10, a gap as narrow as this crystal's is often half the real one, or less."], "on_the_method": {"known_error": "These bands' gap is far from HSE06's, which our tests don't cover, and a light band's mass can then be off by a factor of two or more."}}, "run_times": {"this_property": ["r²SCAN+rVV10 single point with band energies, 6 runs (10 atoms, 80 k-points): from 10 s (bands at 52 k-points) to 22 s (bands at 320 k-points) on 16 vCPUs (Intel Xeon), summing to 78 s.", "r²SCAN+rVV10 single point with band energies (10 atoms, 80 k-points, bands at 1 k-point): 15 s on 4 vCPUs (Intel Xeon).", "BoltzTraP2, band interpolation and Boltzmann transport (10 atoms, 4 bands, 769 irreducible k-points): 25 s on 4 vCPUs (AMD EPYC).", "Together these used 23 vCPU-minutes."]}}